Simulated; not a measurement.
{"formula": "Ag2Al2Te3S", "space_group": "C2", "property": "spin–orbit splittings at the band edges", "method": {"name": "r²SCAN with spin–orbit coupling", "program": "dft", "known_error": "In our tests on 11 semiconductors with no atom heavier than tellurium, r²SCAN's split-off energies were typically 5% under the measured ones (in Carrier and Wei, arXiv:cond-mat/0403409), while its gaps are usually too narrow, and its spin splittings have had only one test against measurement (Sakano et al., arXiv:1205.3005)."}, "notes": ["The bands, and so the gap, were made self-consistent with spin–orbit coupling, with no atom moved.", "Coordinates of k are in the reciprocal axes of the conventional cell.", "The remaining notes are on the crystal's structure and ground state.", "r²SCAN+rVV10 puts Cu's and Ag's filled d levels too high, so such a compound's gap is typically 0.6 to 1.1 eV too narrow, and can close."], "caution": "Some of these results are doubtful; see the notes after them.", "values": {"r²SCAN_gap_without_the_coupling_eV": 1.74, "r²SCAN_gap_with_the_coupling_eV": 1.65, "valence_top_at": "near k = (0.03, 0, −0.02)", "conduction_bottom_at": "Γ", "valence_spin_splitting_meV": 13, "valence_spin_splitting_coefficient_α_eV_Å": 0.36, "conduction_spin_splitting_meV": 0, "conduction_spin_splitting_coefficient_α_eV_Å": 0.13}, "structure": {"cell": {"a": 12.931, "b": 6.255, "c": 6.118, "beta": 116.77}, "sites": [["Ag", "4c", 0.112, 0, 0.8308], ["Al", "4c", 0.1183, 0.4649, 0.385], ["Te", "2a", 0, 0.7033, 0], ["Te", "4c", 0.2475, 0.2208, 0.2634], ["S", "2b", 0, 0.2753, 0.5]], "relaxed_in": "r²SCAN+rVV10", "starting_structure": "a calculated one, made by putting other elements into a structure from the Materials Project or the Crystallography Open Database and relaxing it with the learned potential PET-OMat"}, "ground_state": {"method": "r²SCAN+rVV10", "program": "dft", "energy_above_hull_meV_per_atom": 37, "magnetic_order": "none"}, "notes_on_the_results": {"notes": ["Without the coupling, the valence edge at Γ has three levels within 346 meV. With it, the second pair of levels there lies 216 meV lower than the first, and the third 658 meV lower. The closest fit to one threefold level has a split-off energy of 496 meV. That doesn't count as a value, since levels so far apart may be unrelated, and fit by chance.", "Without the coupling, the conduction edge isn't a threefold level that lies clear of the other bands, so it gets no split-off energy.", "Spins at the valence edge: the band's two branches lie 13 meV apart. The edge lies 0.022 Å⁻¹ from Γ, where time reversal makes them meet, and 3.0 meV higher than the band there. Near Γ they part by 2αk, with a linear coefficient α of 0.36 eV Å roughly along [0 0 1], 0.24 along [0 1 0], and next to nothing at right angles to both. The spins turn the opposite way to k as k goes round the point, in Dresselhaus's pattern. Their component along any one axis makes up at most 62% of their squared length, with each direction of k weighted by its splitting squared.", "Spins at the conduction edge: the band's two branches lie within 1 meV of each other. Near Γ they part by 2αk, with a linear coefficient α of 0.13 eV Å roughly along [1 0 2] and 0.07 across it. The spins mix Rashba's pattern with a radial one. Their component along any one axis makes up at most 68% of their squared length, with each direction of k weighted by its splitting squared."]}, "run_times": {"this_property": ["r²SCAN single point, 2 runs (8 atoms): 5 s (48 k-points) and 10 s (180 k-points) on 4 vCPUs (AMD EPYC).", "r²SCAN single point with band energies, 2 runs (8 atoms, 48 k-points): 7 s (bands at 5 k-points) and 23 s (bands at 106 k-points) on 4 vCPUs (AMD EPYC).", "r²SCAN+SOC single point with band energies (8 atoms, 48 k-points, with a search for the band edges): 87 s on 16 vCPUs (AMD EPYC).", "Together these used 26 vCPU-minutes."]}}